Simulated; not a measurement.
{"material": "amorphous SiO₂/largely crystalline HfO₂ with an oxide layer of 75% Al and 25% B", "family": "dipole layers between amorphous silica and largely crystalline hafnia", "design": {"dopant": "Al", "codopant": "B", "share": 25}, "added_cations_1e14_per_cm2": {"Al": 5.44, "B": 1.81}, "method": "Learned potentials made this structure. NEP89 quenched the two films, and PET-MAD relaxed them, and then, with every mass set to 25 u, melted the middle of the stack at 5000 K, held it at 3200 K for 4.5 ps, cooled it to 1400 K in 9 ps and then to 100 K, and relaxed it. r²SCAN at 500 eV (PAW, Γ point, dipole correction) then relaxed it for up to 12 steps, towards 0.12 eV/Å. Atoms tagged 0 stayed where the potentials put them, and those tagged 2 moved as one body. The undoped stacks' and crystalline oxides' values were calculated beforehand in the DFT code, with the same PAW files. A threshold shift is the vacuum step of a blank, which is the same stack with a layer of HfO₂, less this stack's.", "check_against_measurements": "This method missed its check: for six elements, differences between mean shifts were 0.32 V off, where 0.25 was allowed and predicting no change gives 0.44. That supports a large change's direction, and not its size. The other quantities are unchecked. Measured with Al alone, in other stacks: +40 mV for each 10¹⁴/cm² (Suarez-Segovia et al., IEEE Electron Device Letters), and +0.12 V for 0.56 nm of its oxide (Zheng et al., IEEE Transactions on Electron Devices, 2022). No measured shift was compared for B.", "limits": "There is no silicon channel, gate metal or fixed charge, and the layer was put at the interface by hand. The potentials have no explicit long-range electrostatics. PET-MAD's energies favour large dipoles more than r²SCAN's do, so it probably exaggerates differences between layers. The slab's free faces can set its gap. The melt's height is fixed by an assumed volume for each oxide, which the added thickness mostly repeats.", "note": "This is one small glass. Its step scatters from glass to glass by 0.6 to 1.2 V, depending on the layer, so only the mean of many is a prediction. A state's shares are as the DFT code divides it among the atoms, and another division would give other shares.", "zero_of_the_shifts": "The blank only adds HfO₂ to HfO₂, which should shift nothing, yet its vacuum step lies 0.26 ± 0.05 V from that of the stack with no layer, for an unknown cause. So the zero of these shifts is unsure by about that much, and those from the blank were mostly more negative than the measured ones.", "threshold_shift_of_all_cells_V": {"mean": 0.13, "standard_error": 0.077, "cells": 128, "mean_from_the_stack_with_no_layer": 0.394}, "r2SCAN": {"vacuum_step_hafnia_less_silica_eV": -2.292, "slab_gap_eV": 4.034, "highest_filled_state_shares": {"O": 0.95, "Si": 0.02, "Hf": 0.01, "Al": 0.02, "B": 0.0}, "lowest_empty_state_shares": {"O": 0.39, "Si": 0.0, "Hf": 0.61, "Al": 0.0, "B": 0.0}, "threshold_shift_V": 0.397, "largest_force_left_eV_per_angstrom": 0.094, "dopants": {"Al": {"effective_coordination_number": 4.0, "oxygen_bond_angstrom": 1.779, "share_of_its_oxygens_on_Si": 0.46, "share_of_its_oxygens_on_Hf": 0.62}, "B": {"effective_coordination_number": 3.29, "oxygen_bond_angstrom": 1.425, "share_of_its_oxygens_on_Si": 0.14, "share_of_its_oxygens_on_Hf": 1.0}}, "Si_O_Si_bridges": 40, "oxygens_on_one_Si": 16, "O_O_bonds": 0}, "structure_from_the_learned_potentials": {"cell_angstrom": [10.5, 10.5, 29.0], "elements": "O O O O Si Si O Si Si Si Si O O Si O O O O Si O O O Si O O O Si Si O Si Si Si Si O O O O Si O O O Si O Si O O O O Si O O O O O O Si Si O Si O O O O O Si O O O O Si O O Hf O O O O O O O O O O O O O O Hf O Hf O Hf O O Hf O O O O O Hf Hf O Hf O O O O O Hf O Hf Hf Hf O Hf O Hf O Hf O O O O O O Hf Hf Hf O Hf O O O Hf Hf Hf O O O O Hf Hf O Al Al O O O O O Al O O B Al Al O O O O B Al O", "tags": "11100110101111110100100100100100010101110111101110000011010011101010010111211112112221122211221212112121222222211222121212121112221211212112111211111111111111111111", "positions_angstrom": [[1.298, 3.317, 10.879], [2.264, 7.108, 13.185], [10.479, 3.805, 15.025], [1.158, 9.436, 7.522], [10.282, 9.322, 8.328], [6.491, 7.764, 12.733], [3.619, 1.715, 11.704], [3.871, 9.848, 6.836], [0.884, 2.346, 12.111], [7.702, 5.45, 6.788], [3.44, 9.142, 9.897], [3.474, 7.544, 10.087], [1.155, 6.066, 11.054], [9.018, 0.295, 16.082], [3.467, 8.314, 15.288], [9.948, 2.801, 12.712], [6.388, 6.367, 6.589], [10.321, 6.031, 13.272], [8.786, 3.986, 9.181], [4.925, 8.612, 6.666], [10.218, 4.663, 9.374], [4.45, 1.598, 9.158], [5.206, 7.167, 7.349], [6.853, 9.368, 12.389], [5.641, 7.363, 8.914], [8.546, 9.056, 5.748], [2.533, 7.066, 14.784], [4.771, 2.083, 7.645], [7.656, 3.997, 6.053], [1.14, 4.76, 10.101], [1.164, 9.407, 5.91], [3.706, 4.853, 8.245], [9.131, 0.048, 6.151], [4.659, 5.134, 9.612], [3.899, 6.18, 7.309], [8.083, 3.504, 10.523], [9.299, 10.493, 7.781], [9.36, 2.891, 14.199], [6.218, 1.287, 11.095], [8.736, 6.153, 15.616], [9.624, 7.906, 7.868], [0.672, 9.745, 11.208], [3.341, 5.994, 19.939], [6.534, 0.43, 12.592], [4.637, 9.93, 10.662], [0.422, 7.996, 5.502], [2.154, 9.661, 10.648], [5.563, 7.052, 11.564], [4.874, 6.684, 10.16], [3.931, 3.467, 7.413], [6.352, 2.299, 7.512], [4.395, 0.877, 6.601], [0.125, 0.099, 5.445], [2.744, 9.601, 5.652], [5.183, 0.784, 13.399], [3.674, 1.605, 13.37], [9.46, 7.758, 6.232], [0.331, 8.471, 12.149], [7.792, 2.586, 6.859], [8.871, 6.288, 6.012], [7.78, 6.833, 12.811], [7.716, 1.484, 12.926], [7.472, 10.192, 16.006], [8.246, 1.367, 5.869], [4.651, 1.049, 10.636], [8.867, 2.793, 8.07], [0.621, 0.761, 11.809], [2.251, 5.004, 8.943], [7.91, 5.144, 8.393], [0.842, 6.918, 12.41], [3.472, 9.816, 8.424], [10.239, 9.556, 9.904], [6.023, 3.479, 14.65], [5.847, 7.81, 14.195], [1.55, 9.457, 23.552], [5.069, 10.292, 15.942], [3.178, 4.15, 18.054], [6.254, 0.636, 17.809], [5.808, 2.662, 19.495], [6.793, 5.959, 23.555], [8.792, 4.633, 17.636], [0.618, 7.656, 18.121], [1.865, 7.707, 21.736], [9.608, 9.462, 23.503], [9.604, 5.966, 23.51], [3.416, 7.308, 17.775], [0.942, 10.17, 19.347], [5.645, 0.709, 23.124], [4.395, 4.216, 21.542], [8.237, 5.963, 22.033], [8.667, 9.455, 19.823], [7.332, 9.424, 18.166], [4.395, 0.71, 21.537], [7.121, 4.211, 21.74], [7.166, 6.061, 17.175], [7.12, 0.711, 21.739], [8.484, 5.876, 19.951], [4.351, 5.969, 23.5], [0.6, 2.564, 18.932], [5.796, 5.835, 18.833], [5.649, 4.211, 23.127], [4.917, 0.925, 19.409], [7.119, 7.711, 21.742], [4.627, 4.214, 19.485], [1.868, 0.709, 21.735], [9.647, 0.711, 21.549], [9.607, 2.461, 23.504], [6.794, 9.461, 23.555], [1.866, 4.213, 21.73], [2.983, 9.459, 22.019], [4.352, 9.462, 23.492], [2.101, 3.73, 15.17], [3.106, 0.323, 16.098], [0.402, 0.709, 23.13], [9.646, 4.213, 21.55], [5.645, 7.71, 23.128], [10.125, 9.672, 15.863], [0.403, 4.21, 23.131], [8.382, 7.655, 17.948], [0.4, 7.708, 23.134], [1.142, 7.31, 15.569], [1.549, 5.956, 23.554], [3.138, 9.342, 19.622], [1.55, 2.463, 23.546], [1.02, 4.864, 16.9], [3.601, 1.141, 17.948], [9.675, 4.168, 19.423], [2.986, 5.961, 22.022], [8.235, 9.461, 22.031], [4.352, 2.462, 23.491], [2.027, 5.979, 18.228], [6.794, 2.46, 23.551], [2.053, 2.165, 16.446], [5.8, 9.336, 19.494], [8.237, 2.46, 22.03], [9.67, 7.443, 19.478], [2.984, 2.462, 22.017], [3.238, 2.464, 19.942], [8.647, 2.473, 19.936], [9.648, 7.708, 21.549], [6.122, 5.024, 15.909], [4.634, 7.597, 19.225], [9.9, 0.917, 19.462], [4.394, 7.709, 21.539], [2.36, 2.523, 18.283], [9.905, 4.994, 16.268], [6.012, 3.667, 12.698], [2.046, 9.622, 17.36], [8.163, 4.01, 14.161], [6.376, 1.893, 15.749], [0.522, 5.698, 19.601], [5.179, 8.497, 15.598], [4.016, 2.841, 14.499], [2.989, 5.518, 15.108], [2.076, 9.689, 18.809], [0.714, 8.576, 16.625], [8.702, 5.865, 13.855], [1.943, 2.67, 13.333], [9.247, 1.6, 15.175], [2.806, 0.484, 14.181], [8.994, 0.523, 17.725], [6.255, 0.648, 16.339], [7.158, 2.792, 11.759], [6.023, 7.942, 17.125]]}, "structure_after_r2SCAN": {"cell_angstrom": [10.5, 10.5, 29.0], "elements": "O O O O Si Si O Si Si Si Si O O Si O O O O Si O O O Si O O O Si Si O Si Si Si Si O O O O Si O O O Si O Si O O O O Si O O O O O O Si Si O Si O O O O O Si O O O O Si O O Hf O O O O O O O O O O O O O O Hf O Hf O Hf O O Hf O O O O O Hf Hf O Hf O O O O O Hf O Hf Hf Hf O Hf O Hf O Hf O O O O O O Hf Hf Hf O Hf O O O Hf Hf Hf O O O O Hf Hf O Al Al O O O O O Al O O B Al Al O O O O B Al O", "tags": "11100110101111110100100100100100010101110111101110000011010011101010010111211112112221122211221212112121222222211222121212121112221211212112111211111111111111111111", "positions_angstrom": [[1.423, 3.246, 10.857], [2.447, 7.007, 13.132], [10.693, 3.626, 15.012], [1.158, 9.436, 7.522], [10.282, 9.322, 8.328], [6.692, 7.615, 12.658], [3.764, 1.606, 11.7], [3.871, 9.848, 6.836], [1.029, 2.259, 12.084], [7.702, 5.45, 6.788], [3.504, 9.093, 9.877], [3.527, 7.5, 10.136], [1.218, 5.99, 11.06], [9.32, 0.101, 16.012], [3.741, 8.102, 15.226], [10.096, 2.74, 12.673], [6.388, 6.367, 6.589], [10.517, 5.947, 13.328], [8.786, 3.986, 9.181], [4.925, 8.612, 6.666], [10.24, 4.598, 9.418], [4.45, 1.598, 9.158], [5.206, 7.167, 7.349], [7.028, 9.22, 12.293], [5.641, 7.363, 8.914], [8.546, 9.056, 5.748], [2.785, 6.878, 14.709], [4.771, 2.083, 7.645], [7.656, 3.997, 6.053], [1.177, 4.696, 10.107], [1.164, 9.407, 5.91], [3.706, 4.853, 8.245], [9.131, 0.048, 6.151], [4.683, 5.101, 9.594], [3.899, 6.18, 7.309], [8.104, 3.498, 10.528], [9.299, 10.493, 7.781], [9.56, 2.749, 14.177], [6.337, 1.188, 11.029], [8.961, 5.978, 15.582], [9.624, 7.906, 7.868], [0.765, 9.671, 11.207], [3.705, 5.782, 19.886], [6.694, 0.281, 12.492], [4.751, 9.855, 10.589], [0.422, 7.996, 5.502], [2.251, 9.628, 10.669], [5.691, 6.943, 11.536], [4.923, 6.636, 10.156], [3.931, 3.467, 7.413], [6.352, 2.299, 7.512], [4.395, 0.877, 6.601], [0.125, 0.099, 5.445], [2.744, 9.601, 5.652], [5.357, 0.599, 13.337], [3.862, 1.419, 13.338], [9.46, 7.758, 6.232], [0.465, 8.392, 12.164], [7.792, 2.586, 6.859], [8.871, 6.288, 6.012], [7.966, 6.651, 12.72], [7.863, 1.341, 12.848], [7.779, 9.991, 15.95], [8.246, 1.367, 5.869], [4.761, 0.97, 10.581], [8.867, 2.793, 8.07], [0.72, 0.684, 11.815], [2.251, 5.004, 8.943], [7.91, 5.144, 8.393], [0.987, 6.845, 12.416], [3.472, 9.816, 8.424], [10.308, 9.505, 9.918], [6.223, 3.29, 14.653], [6.128, 7.651, 14.154], [1.972, 9.241, 23.505], [5.357, 10.08, 15.896], [3.511, 3.943, 18.0], [6.565, 0.408, 17.757], [6.16, 2.45, 19.432], [7.215, 5.743, 23.508], [9.112, 4.461, 17.605], [0.962, 7.463, 18.081], [2.287, 7.491, 21.688], [10.03, 9.246, 23.456], [10.027, 5.75, 23.463], [3.763, 7.11, 17.73], [1.286, 9.932, 19.33], [6.068, 0.493, 23.077], [4.817, 4.0, 21.495], [8.659, 5.747, 21.986], [9.032, 9.265, 19.773], [7.678, 9.21, 18.107], [4.817, 0.494, 21.49], [7.543, 3.995, 21.692], [7.46, 5.864, 17.129], [7.542, 0.495, 21.692], [8.876, 5.66, 19.919], [4.773, 5.753, 23.453], [0.964, 2.336, 18.898], [6.152, 5.632, 18.824], [6.071, 3.995, 23.08], [5.266, 0.711, 19.338], [7.541, 7.495, 21.695], [4.984, 4.001, 19.423], [2.29, 0.493, 21.688], [10.069, 0.495, 21.502], [10.029, 2.245, 23.457], [7.216, 9.245, 23.508], [2.288, 3.997, 21.683], [3.405, 9.243, 21.972], [4.774, 9.246, 23.445], [2.32, 3.538, 15.14], [3.4, 0.152, 16.049], [0.825, 0.493, 23.083], [10.068, 3.997, 21.503], [6.067, 7.494, 23.081], [10.45, 9.492, 15.805], [0.825, 3.994, 23.084], [8.714, 7.443, 17.928], [0.822, 7.492, 23.086], [1.428, 7.098, 15.564], [1.971, 5.74, 23.506], [3.507, 9.148, 19.562], [1.972, 2.247, 23.499], [1.306, 4.669, 16.852], [3.942, 0.956, 17.883], [10.048, 3.958, 19.357], [3.408, 5.745, 21.975], [8.657, 9.245, 21.984], [4.774, 2.246, 23.444], [2.376, 5.769, 18.161], [7.216, 2.244, 23.504], [2.319, 1.973, 16.434], [6.172, 9.111, 19.459], [8.659, 2.244, 21.983], [10.025, 7.242, 19.429], [3.406, 2.246, 21.97], [3.609, 2.26, 19.891], [9.029, 2.266, 19.893], [10.07, 7.492, 21.502], [6.346, 4.808, 15.946], [4.991, 7.386, 19.174], [10.248, 0.696, 19.403], [4.817, 7.493, 21.492], [2.701, 2.312, 18.236], [10.184, 4.854, 16.223], [6.142, 3.522, 12.726], [2.375, 9.429, 17.326], [8.344, 3.846, 14.168], [6.628, 1.687, 15.713], [0.899, 5.483, 19.544], [5.446, 8.292, 15.563], [4.21, 2.607, 14.509], [3.233, 5.322, 14.99], [2.42, 9.477, 18.77], [1.032, 8.396, 16.588], [8.881, 5.716, 13.81], [2.092, 2.532, 13.319], [9.496, 1.401, 15.085], [2.993, 0.302, 14.149], [9.329, 0.325, 17.658], [6.55, 0.431, 16.283], [7.266, 2.673, 11.74], [6.346, 7.742, 17.069]]}, "run_times": ["melt and quench of 2 cells with the learned potential PET-MAD, 64 runs (164 atoms): 2,180 to 7,327 s each on 4 vCPUs (AMD EPYC, Intel Xeon).", "r²SCAN relaxation, 128 runs (164 atoms): 112 to 1,046 s each on 16 vCPUs (AMD EPYC, Intel Xeon).", "HSE06 single point, 4 runs (164 atoms): 366 to 703 s each on 16 vCPUs (AMD EPYC)."]}